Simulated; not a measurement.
{"formula": "Cs3Ho3PuS8", "space_group": "R-3m", "property": "effective masses", "method": {"name": "r²SCAN+rVV10 without spin–orbit coupling or phonons, as the bare bands' conductivity masses, averaged over each edge's carriers at 300 K", "program": "Our DFT code and BoltzTraP2 26.3.1", "known_error": "We have no test on magnets or on bands as narrow as its electrons', whose masses depend strongly on the functional, and whose real carriers often hop as small polarons."}, "notes": ["A carrier's mass is the harmonic mean over directions.", "The distance to the next band is the least at one k-point, among the states within 0.1 eV of the edge.", "The masses are averaged over magnetic domains.", "A density-of-states mass is that of one band with both spins which would hold as many carriers.", "Real 4f levels, which are left out, can lie within the gap, and then take the place of a band edge.", "The moments are held in their order, which a real crystal may have lost at 300 K. Another order, even of nearly the same energy, can halve or double a heavy mass.", "Values are capped at 50 mₑ. A heavier mass is only rough, and the interpolation's noise can make it far too light.", "In reality an actinide's 5f bands are much changed by spin–orbit coupling and by correlation, which are left out, so the figures for any edge that is made of them are only a rough guide.", "Coordinates of k are in the reciprocal axes of the conventional cell.", "The remaining notes are on the crystal's structure and ground state.", "Ho is calculated as trivalent, with its 4f electrons held in the core, so their moment and levels are left out. Its PAW file is pslibrary's, regenerated with an added f projector that was set by agreement with VASP.", "A partly filled 5f shell has several states in r²SCAN, and a calculation can end in one that is up to 0.1 eV per atom above the lowest, with another gap and another ranking of the magnetic orders.", "r²SCAN puts the filled 5f levels of plutonium too high and the empty ones too low, so the real gap may be much wider than r²SCAN's.", "The ground state's values with spin–orbit coupling are our DFT code's without it, plus the changes that VASP finds in r²SCAN, since our DFT code can't add it with our PAW files that hold 4f electrons in the core.", "r²SCAN+rVV10 can choose the wrong magnetic order, or give one to a crystal that really has none."], "caution": "Some of these results are doubtful; see the notes after them.", "values": {"electron_mass_mₑ": 9.9, "electron_masses_by_direction_mₑ": {"in the ab plane": 6.7, "along c": "over 50"}, "electron_density_of_states_mass_mₑ": 6.1, "effective_density_of_conduction_states_at_300_K_per_cm3": 3.8e+20, "conduction_bottom_at": "zone-boundary point k = (0, 0.5, 1)", "distance_to_the_next_conduction_band_of_its_spin_eV": 0.09, "distance_to_the_conduction_bottom_of_the_other_spin_eV": 1.14, "hole_mass_mₑ": 1.9, "hole_masses_by_direction_mₑ": {"in the ab plane": 1.3, "along c": 10}, "hole_density_of_states_mass_mₑ": 2.0, "effective_density_of_valence_states_at_300_K_per_cm3": 7.3e+19, "valence_top_at": "Γ", "distance_to_the_next_valence_band_of_its_spin_eV": 0.0, "distance_to_the_valence_top_of_the_other_spin_eV": 0.42}, "structure": {"cell": {"a": 7.995, "c": 24.378}, "sites": [["Cs", "9d", 0.5, 0, 0.5], ["Ho", "9e", 0.5, 0, 0], ["Pu", "3a", 0, 0, 0], ["S", "6c", 0, 0, 0.2733], ["S", "18h", 0.165, 0.835, 0.0595]], "relaxed_in": "r²SCAN+rVV10", "starting_structure": "a calculated one from the Alexandria database"}, "ground_state": {"method": "r²SCAN+rVV10", "program": "our DFT code", "energy_above_hull_meV_per_atom": 7, "magnetic_order_without_4f_moments": "ferromagnetic", "kind_of_order_is_decided_in_this_method": false}, "notes_on_the_results": {"notes": ["Electrons, whose edge lies at the zone-boundary point k = (0, 0.5, 1): 6.70 mₑ in the ab plane and 170 along c, with a harmonic mean of 9.86. Their density-of-states mass, that of one band with both spins which would hold as many carriers as all their valleys do, is 6.11 mₑ. At the edge's own wavevector, the next band of its spin lies 0.17 eV higher. Among the states within 0.1 eV of the edge, that vertical distance falls to about 0.09 eV. The other spin's edge lies about 1.14 eV higher.", "The gap of these bands, 0.82 eV, is well under HSE06's, 1.94, so their edges may be other states than the real ones, or have other shapes.", "The remaining notes are on the crystal's structure and ground state.", "The ground state's moments on plutonium are the spins alone, without the orbital moments that spin–orbit coupling brings. The real moments on plutonium, and their order, may be quite different, or they may vanish.", "The magnetic order is undecided, since the lowest states are too close to rank with confidence.", "The gap depends on the order: in r²SCAN+rVV10 and on the same k-points, another state, with opposed spins and no net moment, has a gap that is 0.13 eV wider.", "The ground state's band edges weren't searched for again with spin–orbit coupling, so its gap with that may be too wide."]}, "run_times": {"this_property": ["Our DFT code, r²SCAN+rVV10 single point with band energies, 6 runs (15 atoms, 84 k-points, spin-polarised): from 79 s (bands at 41 k-points) to 9.5 min (bands at 320 k-points) on 16 vCPUs, summing to 21 min.", "BoltzTraP2, band interpolation and Boltzmann transport (15 atoms, 9 bands, 569 irreducible k-points): 13 s on 4 vCPUs (AMD EPYC).", "Together these used 5.5 vCPU-hours."]}}